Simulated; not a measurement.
{"material": "amorphous Al₀.₉Si₀.₁O₁.₅₅ on monolayer WS₂", "family": "amorphous insulators on monolayer channels", "design": {"channel": "WS2", "host": "Al", "guest": "Si", "share": 0.1, "nitrogen": 0}, "what": "one periodic stack of amorphous Al₀.₉Si₀.₁O₁.₅₅ and monolayer WS₂, with two interfaces", "formula": "Al48W12H8O86S24Si5", "method": "A stack is periodic, with one perfect trigonal prismatic sheet of 12 formula units between the two faces of a film of the insulator. The film was melted and quenched alone by the learned potential PET-MAD, with every mass set to 25 u, and four hydrogens on each face, which extra anions balance (two H₂O in an oxide). Restraints kept it within 21 Å, the anions apart, and each hydrogen on an anion near its face. That potential, with D3's dispersion, laid the sheet on the film and set the stack's height. Then r²SCAN+rVV10 relaxed its atoms for up to about eight steps at Γ, and r²SCAN at one other k-point lined up the sheet and the film's middle by the potentials at their atoms. The insulator's edges are medians over 6 cells of the glass alone, which PET-MAD quenched and r²SCAN relaxed. They are from PBE0 with 1/ε∞ of exact exchange, in one snapshot of PET-MAD's zero-point and 300 K vibrations. The sheet is cut from the 2H crystal, as r²SCAN+rVV10 relaxes that. Its edges are the free sheet's in HSE06, each moved as spin–orbit coupling moves r²SCAN's. The code is our DFT code, but for the crystal, the spin–orbit shifts and the glass's ε∞, which are VASP's.", "check_against_measurements": {"summary": "This method failed its check, against 20 barriers for holes by photoemission on MoS₂ and WS₂ of one or more layers. A change of insulator was 1.31 eV off (root mean square), where 0.5 was allowed and predicting no change gives 1.28. The values were 1.0 eV off, and the worst, one each of TiO₂ and ZnO, 2.5 eV. Three changes of channel on silica were 0.95 eV off, against 0.57. Six conduction edges by internal photoemission were from 0.4 eV too low to 1.4 eV too high. These figures are from before hydrogen was tethered to the anions in the melt. The channel's gap, which the barrier for electrons subtracts, is unchecked, as are the density, the permittivity and the bonds.", "properties": {}}, "caveats": ["The barriers rest on the dipoles of the film's faces, which the potential and the assumed amount of hydrogen set, and the standard errors leave that out. The potential feels no long-range field, and nothing keeps a film unpolarised. So a stack's barriers are for the film's middle, between faces whose own can differ by 2 eV. An insulator that is grown on a sheet may meet it quite differently, and its screening of the sheet's gap isn't included.", "A stack has a gap if r²SCAN gives it over 0.3 eV at its one k-point. The others are averaged in, and the mean is unsound if they are the majority.", "By our own rule, a cell is partly crystallised if its cations' strongest Bragg peak is over half a perfect crystal's. Glassy ones have 0.15 to 0.4 of it, and some lie between.", "The hybrid's gaps of these glasses can miss those of real films by about 2 eV either way. Silica's is 9.9 eV against a measured 8.9 (Afanas'ev and Stesmans, 2000).", "The quick quench leaves defects in some films, such as molecules of water, or silicon with under four anions."], "against_photoemission": "This very pair wasn't compared. In the check's Al₂O₃ on monolayer WS₂, the barrier for holes is 0.32 eV above one group's measured value. This design may miss by another amount.", "this_stack": {"electron_barrier_ev": 1.591, "hole_barrier_ev": 3.823, "r2scan_gap_at_one_k_point_ev": 2.485}, "mean_of_all_stacks": {"electron_barrier_ev": 1.955, "hole_barrier_ev": 3.457, "percent_with_a_gap": 93.75}, "partly_crystallised": false, "strongest_bragg_peak_of_the_cations": 0.171, "closest_pair_across_without_hydrogen": {"atoms": "S–O", "angstrom": 2.96}, "hydrogens_on_no_anion": 0, "oxygens_with_two_or_more_hydrogens": 1, "silicons_with_under_four_anions": 0, "quench_ps": 15.0, "structure_from_learned_potential": {"lattice_angstrom": [[10.97, 0.0, 0.0], [-5.485, 9.5, 0.0], [0.0, 0.0, 25.726]], "sites_fractional": [["W", 0.1669, 0.6686, 0.0606], ["S", 0.8341, 0.3355, 1.0], ["S", 0.8341, 0.3357, 0.1211], ["W", 0.3343, 0.0024, 0.0607], ["S", 0.0005, 0.6688, 0.9997], ["S", 0.0004, 0.6687, 0.1214], ["W", 0.1681, 0.1685, 0.0613], ["S", 0.8355, 0.8361, 0.0002], ["S", 0.8334, 0.8342, 0.1213], ["W", 0.3333, 0.5018, 0.0604], ["S", 0.0003, 0.1685, 0.0015], ["S", 0.0006, 0.1687, 0.1215], ["W", 0.5008, 0.8359, 0.0604], ["S", 0.1672, 0.502, 0.9998], ["S", 0.168, 0.503, 0.1214], ["W", 0.501, 0.3354, 0.0604], ["S", 0.1677, 0.0027, 0.0002], ["S", 0.1678, 0.0022, 0.1217], ["W", 0.6679, 0.6688, 0.06], ["S", 0.3337, 0.3347, 0.0002], ["S", 0.335, 0.3365, 0.1213], ["W", 0.8332, 0.0009, 0.0611], ["S", 0.5002, 0.6686, 0.9996], ["S", 0.5011, 0.6689, 0.1207], ["W", 0.6671, 0.1687, 0.0609], ["S", 0.3343, 0.8357, 0.9998], ["S", 0.3344, 0.8357, 0.1211], ["W", 0.8341, 0.5024, 0.0605], ["S", 0.5011, 0.1689, 0.9998], ["S", 0.5009, 0.1699, 0.1214], ["W", 0.0013, 0.8356, 0.0608], ["S", 0.6679, 0.5017, 0.9996], ["S", 0.6666, 0.503, 0.1205], ["W", 0.0013, 0.3368, 0.0609], ["S", 0.668, 0.0029, 0.0005], ["S", 0.6668, 0.0016, 0.1215], ["O", 0.94, 0.3751, 0.5559], ["O", 0.7775, 0.9727, 0.4194], ["Al", 0.9574, 0.144, 0.8392], ["O", 0.5917, 0.5668, 0.8849], ["Al", 0.8115, 0.7278, 0.6823], ["O", 0.2873, 0.6505, 0.7484], ["Al", 0.6859, 0.5534, 0.835], ["Al", 0.1395, 0.1954, 0.3533], ["O", 0.0956, 0.542, 0.3835], ["O", 0.7451, 0.2887, 0.2873], ["O", 0.9413, 0.1509, 0.5131], ["O", 0.4124, 0.9733, 0.5354], ["Al", 0.434, 0.5527, 0.8667], ["O", 0.0931, 0.4494, 0.4694], ["Al", 0.9173, 0.3188, 0.7179], ["O", 0.834, 0.8724, 0.563], ["O", 0.0844, 0.5774, 0.6824], ["Al", 0.0971, 0.9116, 0.4261], ["Al", 0.1572, 0.4192, 0.4089], ["Al", 0.7969, 0.3227, 0.8199], ["O", 0.395, 0.3763, 0.4692], ["O", 0.1545, 0.8881, 0.5703], ["O", 0.6806, 0.1948, 0.4959], ["O", 0.5727, 0.5825, 0.7026], ["Si", 0.4903, 0.4897, 0.7521], ["O", 0.061, 0.8482, 0.2842], ["O", 0.5321, 0.5758, 0.3195], ["Al", 0.1643, 0.2597, 0.7372], ["Al", 0.4783, 0.2209, 0.7899], ["Al", 0.5248, 0.5473, 0.6351], ["Al", 0.2737, 0.271, 0.5744], ["O", 0.7009, 0.6172, 0.5164], ["O", 0.479, 0.1897, 0.4262], ["O", 0.3477, 0.5309, 0.4023], ["Al", 0.1207, 0.723, 0.5454], ["O", 0.2444, 0.024, 0.4764], ["Al", 0.9779, 0.9166, 0.3187], ["O", 0.6699, 0.5901, 0.4132], ["O", 0.2893, 0.3995, 0.8799], ["O", 0.3759, 0.2121, 0.5424], ["Al", 0.0083, 0.9046, 0.5412], ["Al", 0.8883, 0.4355, 0.6103], ["O", 0.2982, 0.6446, 0.307], ["O", 0.8713, 0.2355, 0.8489], ["O", 0.4504, 0.5754, 0.7933], ["O", 0.6608, 0.9187, 0.518], ["O", 0.7901, 0.4907, 0.2208], ["Al", 0.3441, 0.2204, 0.6769], ["O", 0.6231, 0.8689, 0.7758], ["Al", 0.8042, 0.6088, 0.5705], ["O", 0.95, 0.713, 0.526], ["Al", 0.3745, 0.0965, 0.3656], ["Al", 0.3725, 0.212, 0.4725], ["O", 0.5633, 0.0219, 0.689], ["Al", 0.6412, 0.7384, 0.5331], ["Al", 0.8002, 0.3652, 0.5155], ["O", 0.8102, 0.8649, 0.7164], ["O", 0.2147, 0.653, 0.5738], ["O", 0.9842, 0.8512, 0.6531], ["O", 0.7486, 0.7047, 0.7973], ["O", 0.7289, 0.0451, 0.3117], ["Al", 0.0502, 0.7258, 0.6686], ["Al", 0.9508, 0.0701, 0.4484], ["Al", 0.1157, 0.5035, 0.3192], ["O", 0.8367, 0.3069, 0.658], ["O", 0.5366, 0.6946, 0.4743], ["O", 0.895, 0.6449, 0.7151], ["O", 0.976, 0.7227, 0.4223], ["O", 0.5681, 0.4193, 0.7853], ["O", 0.9055, 0.4187, 0.766], ["O", 0.6244, 0.1886, 0.7958], ["O", 0.79, 0.544, 0.3193], ["O", 0.4263, 0.715, 0.8617], ["Al", 0.3181, 0.0412, 0.5674], ["O", 0.1412, 0.3626, 0.3373], ["Al", 0.3972, 0.0113, 0.6854], ["O", 0.2612, 0.9256, 0.3954], ["O", 0.7991, 0.1373, 0.7299], ["Al", 0.0569, 0.3387, 0.5218], ["O", 0.3488, 0.3527, 0.7301], ["Al", 0.0186, 0.0271, 0.6442], ["O", 0.3965, 0.3596, 0.6288], ["O", 0.2323, 0.8534, 0.6965], ["O", 0.3161, 0.5547, 0.6555], ["O", 0.2139, 0.3908, 0.5602], ["O", 0.7946, 0.8128, 0.3304], ["Al", 0.3076, 0.5723, 0.5858], ["Al", 0.243, 0.7923, 0.7596], ["O", 0.0417, 0.9947, 0.3804], ["O", 0.8591, 0.4891, 0.4658], ["O", 0.2959, 0.1933, 0.3509], ["O", 0.5106, 0.9624, 0.4481], ["O", 0.1176, 0.0973, 0.5843], ["O", 0.0201, 0.0918, 0.2978], ["O", 0.8642, 0.974, 0.8168], ["Al", 0.0441, 0.5971, 0.4389], ["O", 0.8088, 0.4958, 0.8331], ["O", 0.745, 0.423, 0.5704], ["O", 0.0856, 0.2276, 0.4191], ["Si", 0.6807, 0.1592, 0.3277], ["O", 0.6798, 0.853, 0.9011], ["O", 0.9904, 0.9461, 0.4763], ["Al", 0.5901, 0.0317, 0.5319], ["Al", 0.3256, 0.9149, 0.4612], ["Al", 0.4302, 0.6337, 0.3465], ["O", 0.1041, 0.3735, 0.7153], ["O", 0.6911, 0.0793, 0.5899], ["Si", 0.2062, 0.5465, 0.6983], ["O", 0.4155, 0.1542, 0.7263], ["O", 0.885, 0.073, 0.6338], ["Al", 0.5976, 0.8598, 0.4436], ["Al", 0.8233, 0.0319, 0.564], ["O", 0.0675, 0.1283, 0.8889], ["Al", 0.9301, 0.5912, 0.7764], ["Al", 0.8137, 0.6292, 0.4596], ["O", 0.9614, 0.6206, 0.6114], ["O", 0.1532, 0.1425, 0.6887], ["Al", 0.2337, 0.2367, 0.8547], ["Al", 0.6151, 0.033, 0.758], ["Si", 0.7687, 0.8533, 0.7766], ["O", 0.4201, 0.9012, 0.7795], ["Al", 0.4445, 0.7439, 0.7912], ["O", 0.3625, 0.094, 0.634], ["Al", 0.7209, 0.9159, 0.3522], ["O", 0.4964, 0.6377, 0.5814], ["O", 0.093, 0.7226, 0.7944], ["O", 0.1148, 0.2194, 0.8003], ["O", 0.5486, 0.8005, 0.3756], ["Al", 0.6138, 0.1507, 0.4313], ["Al", 0.6952, 0.6193, 0.3424], ["O", 0.7137, 0.6283, 0.6255], ["Si", 0.8301, 0.4589, 0.2787], ["O", 0.511, 0.0885, 0.3339], ["O", 0.3493, 0.1849, 0.8341], ["O", 0.1852, 0.7409, 0.4787], ["O", 0.9971, 0.5093, 0.2784], ["Al", 0.4903, 0.5354, 0.4394], ["Al", 0.744, 0.109, 0.657], ["O", 0.744, 0.2145, 0.3861], ["H", 0.9535, 0.1167, 0.2842], ["H", 0.0265, 0.7487, 0.2833], ["H", 0.3088, 0.7375, 0.3062], ["H", 0.8167, 0.449, 0.1933], ["H", 0.6742, 0.7615, 0.9043], ["H", 0.7502, 0.9006, 0.874], ["H", 0.0576, 0.1403, 0.9257], ["H", 0.5107, 0.7901, 0.88]]}, "structure_after_r2scan": {"lattice_angstrom": [[10.97, 0.0, 0.0], [-5.485, 9.5, 0.0], [0.0, 0.0, 25.726]], "sites_fractional": [["W", 0.1557, 0.658, 0.0627], ["S", 0.8221, 0.3249, 0.0022], ["S", 0.8223, 0.3247, 0.1238], ["W", 0.3224, 0.9914, 0.0631], ["S", 0.9888, 0.6583, 0.0019], ["S", 0.9896, 0.6582, 0.124], ["W", 0.1561, 0.1578, 0.0635], ["S", 0.8239, 0.8253, 0.0022], ["S", 0.8214, 0.8234, 0.1241], ["W", 0.3218, 0.4908, 0.0625], ["S", 0.9882, 0.1579, 0.0032], ["S", 0.9887, 0.1579, 0.1242], ["W", 0.4888, 0.8249, 0.0627], ["S", 0.1552, 0.4912, 0.0016], ["S", 0.1564, 0.492, 0.124], ["W", 0.4887, 0.3246, 0.0626], ["S", 0.1558, 0.9913, 0.0022], ["S", 0.156, 0.9912, 0.1244], ["W", 0.6555, 0.6579, 0.0622], ["S", 0.3217, 0.3235, 0.0019], ["S", 0.3228, 0.3252, 0.124], ["W", 0.8211, 0.9903, 0.0633], ["S", 0.4881, 0.6576, 0.0013], ["S", 0.4889, 0.6578, 0.1233], ["W", 0.6552, 0.1579, 0.0633], ["S", 0.3221, 0.825, 0.0017], ["S", 0.3224, 0.8244, 0.1239], ["W", 0.822, 0.4919, 0.063], ["S", 0.4892, 0.1577, 0.0019], ["S", 0.4887, 0.1585, 0.1241], ["W", 0.9894, 0.8247, 0.0633], ["S", 0.6559, 0.4908, 0.0015], ["S", 0.6538, 0.4918, 0.1232], ["W", 0.9895, 0.3259, 0.0632], ["S", 0.6557, 0.9927, 0.0023], ["S", 0.6546, 0.9906, 0.1243], ["O", 0.945, 0.3789, 0.5553], ["O", 0.7803, 0.9753, 0.4186], ["Al", 0.9597, 0.147, 0.8389], ["O", 0.5943, 0.5717, 0.8848], ["Al", 0.8149, 0.7313, 0.682], ["O", 0.2911, 0.6548, 0.7479], ["Al", 0.6881, 0.5571, 0.8352], ["Al", 0.1413, 0.1962, 0.353], ["O", 0.1006, 0.5452, 0.3827], ["O", 0.7499, 0.29, 0.286], ["O", 0.9445, 0.1539, 0.5127], ["O", 0.4159, 0.9769, 0.5345], ["Al", 0.4363, 0.556, 0.8665], ["O", 0.0977, 0.4526, 0.4686], ["Al", 0.92, 0.3223, 0.7174], ["O", 0.8385, 0.8756, 0.5627], ["O", 0.0866, 0.5804, 0.6825], ["Al", 0.1003, 0.9147, 0.4249], ["Al", 0.1604, 0.4213, 0.4081], ["Al", 0.7988, 0.326, 0.8195], ["O", 0.3974, 0.3786, 0.4691], ["O", 0.1582, 0.8915, 0.5694], ["O", 0.6856, 0.1973, 0.4953], ["O", 0.5752, 0.5844, 0.7023], ["Si", 0.4916, 0.4922, 0.7518], ["O", 0.0633, 0.8504, 0.2817], ["O", 0.5373, 0.5773, 0.3185], ["Al", 0.1659, 0.2615, 0.7369], ["Al", 0.4804, 0.2238, 0.7896], ["Al", 0.5289, 0.55, 0.6347], ["Al", 0.2784, 0.275, 0.5733], ["O", 0.705, 0.6206, 0.5162], ["O", 0.4824, 0.1907, 0.4262], ["O", 0.3515, 0.5326, 0.4014], ["Al", 0.1257, 0.7271, 0.5445], ["O", 0.2462, 0.0271, 0.4756], ["Al", 0.9804, 0.9168, 0.3176], ["O", 0.6729, 0.5925, 0.4135], ["O", 0.2923, 0.4017, 0.8787], ["O", 0.38, 0.2149, 0.5418], ["Al", 0.0121, 0.9076, 0.5399], ["Al", 0.8928, 0.4391, 0.6097], ["O", 0.3024, 0.6419, 0.3048], ["O", 0.8734, 0.2385, 0.848], ["O", 0.4528, 0.5791, 0.7928], ["O", 0.6647, 0.9213, 0.5176], ["O", 0.7888, 0.4962, 0.2233], ["Al", 0.3464, 0.2231, 0.6764], ["O", 0.6253, 0.8723, 0.7755], ["Al", 0.8084, 0.612, 0.5703], ["O", 0.9539, 0.7156, 0.5255], ["Al", 0.3781, 0.1005, 0.365], ["Al", 0.3747, 0.214, 0.4717], ["O", 0.5663, 0.0253, 0.6885], ["Al", 0.6445, 0.741, 0.5326], ["Al", 0.8043, 0.3678, 0.515], ["O", 0.8107, 0.867, 0.7159], ["O", 0.2178, 0.6568, 0.5743], ["O", 0.9877, 0.855, 0.653], ["O", 0.7503, 0.7078, 0.7971], ["O", 0.7242, 0.0419, 0.3104], ["Al", 0.0532, 0.7293, 0.6684], ["Al", 0.9525, 0.0728, 0.4482], ["Al", 0.1192, 0.5055, 0.3183], ["O", 0.8412, 0.3096, 0.6572], ["O", 0.5396, 0.6969, 0.4739], ["O", 0.8983, 0.6494, 0.7152], ["O", 0.9805, 0.7258, 0.4217], ["O", 0.569, 0.422, 0.7853], ["O", 0.9051, 0.4208, 0.7651], ["O", 0.6262, 0.1914, 0.7954], ["O", 0.7942, 0.5432, 0.322], ["O", 0.4273, 0.7176, 0.8612], ["Al", 0.3218, 0.0445, 0.5669], ["O", 0.1434, 0.3637, 0.3368], ["Al", 0.4, 0.0142, 0.6851], ["O", 0.2653, 0.9297, 0.3948], ["O", 0.8018, 0.1406, 0.7295], ["Al", 0.0608, 0.3416, 0.521], ["O", 0.3503, 0.3551, 0.7299], ["Al", 0.0222, 0.0303, 0.643], ["O", 0.4002, 0.3623, 0.6283], ["O", 0.2343, 0.8566, 0.6965], ["O", 0.3179, 0.5574, 0.6552], ["O", 0.2179, 0.3946, 0.5597], ["O", 0.7979, 0.8136, 0.3304], ["Al", 0.3112, 0.5759, 0.5855], ["Al", 0.2451, 0.7959, 0.7598], ["O", 0.0455, 0.9971, 0.3788], ["O", 0.8638, 0.492, 0.4654], ["O", 0.3002, 0.1986, 0.352], ["O", 0.5144, 0.965, 0.4476], ["O", 0.122, 0.1015, 0.5835], ["O", 0.023, 0.0922, 0.2979], ["O", 0.8669, 0.9771, 0.8163], ["Al", 0.0486, 0.6001, 0.438], ["O", 0.8103, 0.4984, 0.8328], ["O", 0.7496, 0.4259, 0.5698], ["O", 0.0881, 0.2292, 0.4189], ["Si", 0.6813, 0.1595, 0.3261], ["O", 0.6811, 0.8589, 0.9018], ["O", 0.992, 0.9481, 0.4751], ["Al", 0.5936, 0.0342, 0.5312], ["Al", 0.3295, 0.9188, 0.4603], ["Al", 0.4342, 0.6345, 0.3453], ["O", 0.107, 0.3772, 0.7157], ["O", 0.6938, 0.0813, 0.5895], ["Si", 0.2087, 0.5496, 0.6983], ["O", 0.4186, 0.158, 0.7258], ["O", 0.888, 0.0755, 0.6333], ["Al", 0.6006, 0.8615, 0.4427], ["Al", 0.8263, 0.0345, 0.5636], ["O", 0.0692, 0.1322, 0.8889], ["Al", 0.9316, 0.5935, 0.7762], ["Al", 0.8187, 0.6328, 0.4594], ["O", 0.9632, 0.6236, 0.6116], ["O", 0.1555, 0.1455, 0.688], ["Al", 0.2352, 0.2379, 0.8544], ["Al", 0.6178, 0.0367, 0.7576], ["Si", 0.7707, 0.8564, 0.7762], ["O", 0.4228, 0.9049, 0.7789], ["Al", 0.447, 0.7474, 0.791], ["O", 0.3646, 0.0964, 0.6336], ["Al", 0.7241, 0.9175, 0.3512], ["O", 0.5002, 0.6411, 0.5815], ["O", 0.095, 0.7227, 0.7943], ["O", 0.1167, 0.2207, 0.7999], ["O", 0.5521, 0.8009, 0.3751], ["Al", 0.6182, 0.1532, 0.4308], ["Al", 0.6992, 0.6204, 0.3426], ["O", 0.7174, 0.6311, 0.6254], ["Si", 0.833, 0.4609, 0.2796], ["O", 0.5121, 0.0938, 0.3314], ["O", 0.3504, 0.1857, 0.8335], ["O", 0.1899, 0.7441, 0.478], ["O", 0.0003, 0.5128, 0.2781], ["Al", 0.4935, 0.5378, 0.4392], ["Al", 0.7473, 0.1116, 0.6564], ["O", 0.7451, 0.2152, 0.3846], ["H", 0.9801, 0.1262, 0.2738], ["H", 0.0333, 0.752, 0.28], ["H", 0.3178, 0.734, 0.2958], ["H", 0.7966, 0.4417, 0.1955], ["H", 0.6769, 0.7684, 0.9062], ["H", 0.751, 0.9036, 0.8744], ["H", 0.0584, 0.1442, 0.9256], ["H", 0.5074, 0.7937, 0.8807]]}, "definitions": "The barrier for holes is the channel's valence edge less the insulator's, and that for electrons is the insulator's conduction edge less the channel's. By our own rule, the glass's valence edge passes over one filled level for every 20 anions, which in oxides usually puts it 0.2 to 0.7 eV under the highest, and with nitrogen can put it further. Its conduction edge passes over up to as many empty levels that are spread over fewer than ten atoms.", "run_times": ["r²SCAN and HSE06 on the channel in our DFT code, 2 runs (3 to 12 atoms): 22 to 28 s each on 16 vCPUs (AMD EPYC, Intel Xeon).", "melt, quench and vibrations of the glass with PET-MAD, 6 runs (125 atoms): 2,697 to 4,099 s each on 4 vCPUs (AMD EPYC).", "r²SCAN relaxation of the glass in our DFT code, 6 runs (125 atoms): 99 to 333 s each on 16 vCPUs (AMD EPYC, Intel Xeon).", "levels of the glass in our DFT code, once with HSE06 and twice with dielectric-dependent PBE0, 6 runs (125 atoms): 133 to 356 s each on 16 vCPUs (AMD EPYC, Intel Xeon).", "melt and quench of the film with PET-MAD, 16 runs (147 atoms): 881 to 2,013 s each on 4 vCPUs (Intel Xeon).", "relaxation of the sheet on the film with PET-MAD and D3, 16 runs (183 atoms): 630 to 2,398 s each on 4 vCPUs (AMD EPYC).", "r²SCAN+rVV10 relaxation of the stack in our DFT code, 16 runs (183 atoms): 53 to 1,229 s each on 16 vCPUs (AMD EPYC, Intel Xeon)."]}